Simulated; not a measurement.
{"formula": "LaMn7O12", "space_group": "Im-3", "property": "relaxed structure and formation energy", "method": {"name": "r²SCAN", "program": "dft", "known_error": "On oxides and halides in our tests, it missed measured formation enthalpies by 0.07 eV per atom and volumes by 1% on average. Its competing phases and elements may have used any of our builds. Put on one zero, their energies agreed within 0.13 meV per atom in nine of ten, but about one magnetic run in fifty ended in another state."}, "notes": ["A learned potential took the relaxation's first steps, and DFT finished it. No distortion of lower symmetry was looked for, except any that an order of spins or orbitals brings, so the crystal may be unstable against one.", "The hull is built from a list of measured and predicted phases of these elements, in the same method. Most of those were relaxed by a learned potential and then loosely by DFT, which in a few left the potential's cell as it was.", "In our tests the cohesive energies of 22 transition metals missed by 0.4 eV per atom on average, and a compound carries its elements' errors in proportion.", "The states at the Fermi level are averaged over about 0.1 eV.", "A label such as Mn1 counts that element's sites, in the structure's order.", "Our list of phases has no other structure of this formula, so none was compared.", "Without a U, r²SCAN can turn an insulating oxide or halide with moments into a metal.", "r²SCAN can give a metal moments that are too large, or that the real one lacks, and can choose the wrong order.", "r²SCAN's large moments on Mn made several metals' volumes over 5% too large in our tests."], "values": {"formation_energy_eV_per_atom": -2.318, "energy_above_hull_meV_per_atom": 5, "cohesive_energy_eV_per_atom": 5.35, "band_gap_eV": 0.0, "states_at_fermi_level_per_eV_per_atom": 0.15, "unenhanced_sommerfeld_coefficient_mJ_per_K2_per_mol_of_atoms": 0.37, "density_g_per_cm3": 5.73, "volume_Å3_per_atom": 10.37, "magnetic_order": "ferromagnetic", "kind_of_order_is_decided_in_this_method": true, "net_moment_μB_per_formula_unit": 28.0, "dimensions_of_bonding": 3, "is_polar": false, "nearest_neighbours_Å": {"Mn–O": 1.94, "La–O": 2.65}, "neighbours": {"La": "12 O at 2.65 Å [LaO₁₂ icosahedron]", "Mn1": "8 O (4 at 1.94 and 4 at 2.80 Å) [MnO₄ square, angles 85 to 95°; 4 more O at 3.34 Å]", "Mn2": "6 O at 1.99 Å [MnO₆ octahedron]", "O": "4 Mn (1 at 1.94, 2 at 1.99 and 1 at 2.80 Å) and 1 La at 2.65 Å"}, "shortest_distances_of_other_pairs_Å": {"La–Mn": 3.23, "Mn–Mn": 3.23}, "lowest_mixture_of_other_formulas": [{"formula": "Mn3O4", "space_group": "I4_1/amd", "share_of_atoms": 0.438, "formation_energy_eV_per_atom": -2.083}, {"formula": "LaMn2O5", "space_group": "Pbam", "share_of_atoms": 0.4, "formation_energy_eV_per_atom": -2.689, "structure_is_from": "the Materials Project"}, {"formula": "Mn5O8", "space_group": "C2/m", "share_of_atoms": 0.163, "formation_energy_eV_per_atom": -2.068, "structure_is_from": "the Materials Project"}], "energy_above_that_mixture_meV_per_atom": 5}, "measured": ["Measured on LaMn7O12 (C2/m): net moment 0.2 μB/atom (a remanent moment, at a low temperature, by magnetisation measurements, on a polycrystal)."], "structure": {"cell": {"a": 7.457}, "sites": [["La", "2a", 0, 0, 0], ["Mn", "6b", 0, 0.5, 0.5], ["Mn", "8c", 0.25, 0.25, 0.25], ["O", "24g", 0, 0.176, 0.3093]], "relaxed_in": "r²SCAN", "before_relaxation": {"source": "a calculated one from the Materials Project", "space_group": "C2/m", "cell": {"a": 10.709, "b": 7.57, "c": 7.61, "beta": 134.71}, "sites": [["La", "2a", 0, 0, 0], ["Mn", "2b", 0, 0.5, 0], ["Mn", "2c", 0, 0, 0.5], ["Mn", "2d", 0, 0.5, 0.5], ["Mn", "4e", 0.25, 0.25, 0], ["Mn", "4f", 0.25, 0.25, 0.5], ["O", "4i", 0.1715, 0, 0.8658], ["O", "4i", 0.1787, 0, 0.4896], ["O", "8j", 0.0086, 0.3088, 0.8332], ["O", "8j", 0.1906, 0.3245, 0.6855]]}}, "notes_on_the_results": {"notes": ["The crystal's relaxation began in space group C2/m with 20 atoms in the primitive cell, and ended within 0.03 Å of the higher symmetry of space group Im-3.", "Through its 12 O, La shares faces with 8 Mn, edges with 6 Mn, and corners with 12 Mn. Through its 8 O, Mn1 shares edges with 2 La and 12 Mn, and corners with 4 La. Through its 6 O, Mn2 shares faces with 2 La, edges with 6 Mn, and corners with 6 Mn (Mn–O–Mn 138°).", "The formation energy is relative to double hcp La, antiferromagnetic δ-Mn (lower in r²SCAN than its usual form) and O₂ molecules.", "The relaxed crystal is itself among the listed phases, one from the Materials Project, and the Materials Project or the COD lists a sample in that entry's space group, which needn't be the relaxed crystal's."]}, "run_times": {"relaxation_and_ground_state": ["r²SCAN single point (20 atoms, 45 k-points, spin-polarised): 19 s on 4 vCPUs (Intel Xeon).", "r²SCAN single point, 12 runs (spin-polarised): from 5 s (20 atoms, 5×5×5 k-mesh, light settings) to 55 s (40 atoms, 96 k-points, light settings) on 16 vCPUs, summing to 4.2 min.", "r²SCAN relaxation, 3 runs (20 atoms, spin-polarised): from 20 s (500 k-points, 4 steps) to 34 s (192 k-points, 8 steps) on 16 vCPUs, summing to 82 s.", "r²SCAN single point with band energies, 2 runs (20 atoms, 500 k-points, spin-polarised): 12 s (bands at 6 k-points) and 67 s (bands at 178 k-points) on 16 vCPUs.", "Together these used 1.8 vCPU-hours."]}}